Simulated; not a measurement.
{"formula": "Zn(H2PO2)2", "space_group": "Pmma", "property": "Bader charges", "method": {"name": "r²SCAN+rVV10, with Bader's analysis of the density", "program": "our DFT code", "known_error": "In our tests on over 100 crystals, our DFT code's and VASP's mean charges of an element differed by 0.01 e in the median, and by about 0.3 e at most, in perchlorates, where our DFT code's match a calculation with all the electrons."}, "notes": ["A Bader charge is not an oxidation state: in a salt it's usually smaller, and in an alloy it also counts how the atoms share the space.", "Our own script averages the atoms' charges, and gives any maximum of the density on a bond between two like atoms of a non-metal or metalloid to those atoms.", "The remaining notes are on the crystal's structure and ground state.", "The gap in r²SCAN+rVV10 is typically 20 to 30% too narrow, by our tests."], "values": {"mean_charges_e": {"Zn": 1.47, "H": -0.57, "P": 3.43, "O": -1.51}, "mean_basin_volumes_Å3": {"Zn": 8.6, "H": 10.4, "P": 4.7, "O": 15.4}}, "structure": {"cell": {"a": 6.372, "b": 5.358, "c": 7.234}, "sites": [["Zn", "2a", 0, 0, 0], ["H", "4j", 0.0736, 0.5, 0.2624], ["H", "4k", 0.25, 0.2074, 0.5], ["P", "2e", 0.25, 0, 0.6196], ["P", "2f", 0.25, 0.5, 0.1456], ["O", "4i", 0.0461, 0, 0.7271], ["O", "4k", 0.25, 0.2612, 0.0318]], "relaxed_in": "r²SCAN+rVV10", "starting_structure": "a calculated one from the Materials Project"}, "ground_state": {"method": "r²SCAN+rVV10", "program": "our DFT code", "energy_above_hull_meV_per_atom": 47, "magnetic_order": "none"}, "run_times": {"this_property": ["Our DFT code, r²SCAN+rVV10 single point with Bader charges (22 atoms, 160 k-points): 10 s on 16 vCPUs (AMD EPYC)."]}}